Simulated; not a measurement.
{"formula": "BaAgScS3", "space_group": "Pnma", "property": "point defect", "of": {"defect": "Ba on Ag's site"}, "method": {"name": "r²SCAN supercell at one k-point, searched from several starting structures in PBEsol, corrected for its size, and set against HSE06's band edges", "program": "VASP 6.6.1, with our DFT code for the band edges and the permittivity, and pydefect 0.10.1 for the correction"}, "notes": ["Charges from +1 to −1 were calculated, in a supercell of 72 atoms whose images lie 10.1 Å apart. There, at one mean-value k-point, away from Γ, VASP relaxed ten defect structures with PBEsol, and then, with r²SCAN, the best at each charge that the defect held. A relaxation stops, often at its first step in the second functional, once it is predicted to gain under 4 meV more in the first or 8 meV in the second, and that gain is counted. One that runs out of steps may have up to 50 meV left. The size correction (after Kumagai and Oba) uses a static permittivity of 13 to 20 by axis.", "Only the nearest neighbours are listed, so longer bonds may be left out.", "The remaining notes are on the crystal's structure and ground state.", "r²SCAN puts Cu's and Ag's filled d levels too high, so such a compound's gap is typically 0.6 to 1.1 eV too narrow, and can close."], "caution": "Some of these results are doubtful; see the notes after them.", "values": {"host_band_gap_eV": 1.88, "stable_charges": [1, 0], "transition_levels": [{"charges": "+1/0", "above_valence_band_eV": 1.84, "below_conduction_band_eV": 0.04, "kind": "shallow donor"}], "formation_energy_with_fermi_level_at_valence_band_top_eV": {"+1": 2.78, "0": 4.62}, "formation_energy_with_fermi_level_in_mid_gap_eV": 3.72, "growth_for_these_energies": {"favours_the_defect": "most", "chemical_potentials_from_elements_at_0_K_eV": {"Ba": -4.56, "Ag": 0.0}, "in_equilibrium_with": ["the phases into which the crystal would decompose, in its place", "elemental Ag", "solid BaAg₂S₂ from our own calculations", "solid Ba₃Sc₂S₆ from our own calculations", "solid BaAgSc₃S₆ from the Materials Project"]}, "opposite_growth": {"chemical_potentials_from_elements_at_0_K_eV": {"Ba": -4.89, "Ag": -0.17}, "in_equilibrium_with": ["the phases into which the crystal would decompose, in its place", "solid BaAg₂S₂ from our own calculations", "solid Ba₃Sc₂S₆ from our own calculations", "solid BaAgSc₃S₆ from the Materials Project", "solid Ba₂Ag₈S₇ from the Materials Project"], "adds_to_formation_energy_eV": 0.17}}, "structure": {"cell": {"a": 13.721, "b": 4.006, "c": 10.132}, "sites": [["Ag", "4c", 0.0047, 0.25, 0.0959], ["Ba", "4c", 0.2651, 0.25, 0.5464], ["Sc", "4c", 0.4837, 0.25, 0.838], ["S", "4c", 0.1073, 0.25, 0.8612], ["S", "4c", 0.136, 0.25, 0.2666], ["S", "4c", 0.4097, 0.25, 0.0684]], "relaxed_in": "r²SCAN", "starting_structure": "a calculated one from the Open Quantum Materials Database"}, "ground_state": {"method": "r²SCAN", "program": "our DFT code", "energy_above_hull_meV_per_atom": 22, "magnetic_order": "none"}, "notes_on_the_results": {"notes": ["Aligned by the mean electrostatic potential, HSE06's valence-band top lies 0.40 eV below r²SCAN's, and its conduction-band bottom 0.23 eV above r²SCAN's, whose gap is 1.26 eV with the supercell's settings. Unless it is said below, a deep level stays put while those edges move, so its depth changes by that edge's shift.", "The level (+1/0) is shallow: no deeper state of its electron was found by a search that began in PBEsol, and a hydrogen-like model with a calculated band mass of 0.8 free-electron masses binds it by roughly 0.037 eV.", "At a charge of +1, it has 6 S at 2.94 to 3.53 Å, 2 Ag at 3.18 Å and 1 Ba at 3.42 Å, where Ag had 4 S at 2.50 to 2.76 Å, 2 Ag at 2.79 Å and 1 Ba at 3.59 Å, and lies 0.7 Å off the site, and 2 Ag atoms have moved 1.5 Å off their sites.", "These energies put the crystal 22 meV per atom above its competing phases of other formulas, which is within the functional's error, so it is taken as level with them, which narrows the chemical potentials' range or fixes them.", "At a charge of −1 the extra electrons spread widely from each of the search's usual starting structures that settled in PBEsol, whose conduction band lies too low. So four distorted starting structures were relaxed again at a k-point where that band lies 0.44 eV higher. None gave a settled structure with those electrons localised in the gap. A DX centre isn't ruled out."], "on_the_method": {"known_error": "This sort of defect wasn't checked systematically, but donors' levels deeper than 0.1 eV were 0.4 eV from measured ones on average, and anion vacancies' 0.6 eV; formation energies were 0.5 eV off for Schottky and Frenkel pairs, nearly all in halides, and a like calculation of neutral oxygen vacancies was 0.8 eV off."}}, "run_times": {"this_property": ["Our DFT code, r²SCAN single point (24 atoms, 20 k-points): 15 s on 4 vCPUs (Intel Xeon).", "Our DFT code, HSE06 single point (24 atoms, 32 k-points): 2.3 min on 32 vCPUs (Intel Xeon).", "Our DFT code, r²SCAN single point with band energies (24 atoms, 63 k-points, bands at 4 k-points): 12 s on 16 vCPUs (Intel Xeon).", "Our DFT code, r²SCAN DFPT Γ-point phonons, permittivity and Born charges with their ground state (24 atoms, 48 k-points, further k-points of its own for the field's response): 4.8 min on 16 vCPUs (Intel Xeon).", "pydefect, finite-size charge corrections, 9 runs: 2 to 3 s each on 4 vCPUs (AMD EPYC), summing to 23 s.", "Its runs, timed or not, include those on the perfect crystal, and any on an element, but not those behind its hull of competing phases."]}}